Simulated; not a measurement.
{"formula": "CuMg5O6", "space_group": "C2/m", "property": "phonon spectrum", "method": {"name": "harmonic phonons by finite displacements in r²SCAN", "program": "The DFT code for the forces and phonopy 4.13 for the interpolation, with our own scripts for the force constants and sums", "known_error": "In our tests of r²SCAN on magnetic insulators, mostly with a U, the highest optical frequency at Γ, without any longitudinal shift, was typically 1% from the measured one and at worst 35% (17 crystals), and the entropy, which lacks the spins' part, up to 22% too low (4)."}, "notes": ["The force constants are from frozen waves at 6 distinct wavevectors, on a superlattice that is at least 10 Å across.", "The LO–TO splitting is from Born charges and ε∞ found by perturbation theory with PBEsol+U, on the crystal as relaxed in PBEsol+U, with a U of 7 eV on Cu, so the longitudinal modes and the highest frequency are less sure than the rest.", "The optical frequencies at Γ are without the shift of the longitudinal modes.", "The sums over the modes are given whether or not the crystal survives to each temperature, and leave out anharmonicity, thermal expansion and the spins' part.", "An instability between the calculated wavevectors could be missed, as could a weak one to a uniform strain.", "The Debye temperature is that of a Debye spectrum with the same mean frequency, and can lie far from the usual one, which rests on the sound waves.", "The dispersion's lines are in the reciprocal axes of the conventional cell, and run from Γ up to the wave that doubles the primitive cell. A point with * is interpolated, which is least sure for the lowest branches, and can make a real mode imaginary. At ζ = 0 the longitudinal modes have their shift for that direction.", "Wavevectors q are in the reciprocal axes of the conventional cell. After ≡ comes the shortest equivalent one.", "The remaining notes are on the crystal's structure and ground state.", "r²SCAN can choose the wrong magnetic order, or give one to a crystal that really has none."], "caution": "The crystal's structure or ground state is in some doubt; see the notes after the results.", "structure": {"cell": {"a": 5.244, "b": 8.795, "c": 5.247, "beta": 112.06}, "sites": [["Cu", "2a", 0, 0, 0], ["Mg", "2d", 0, 0.5, 0.5], ["Mg", "4g", 0, 0.3356, 0], ["Mg", "4h", 0, 0.1631, 0.5], ["O", "4i", 0.266, 0, 0.7349], ["O", "8j", 0.2433, 0.1667, 0.2465]], "relaxed_in": "r²SCAN", "starting_structure": "a calculated one from the Alexandria database"}, "values": {"has_imaginary_modes": false, "highest_frequency_cm-1": 671, "optical_frequencies_at_gamma_cm-1": [187, 210, 231, 240, 247, 281, 300, 306, 313, 324, 326, 361, 362, 362, 393, 399, 399, 405, 410, 428, 437, 445, 446, 447, 488, 490, 504, 515, 522, 525, 544, 550, 577], "highest_longitudinal_frequency_at_gamma_cm-1": 671, "frequencies_at_zone_boundary_cm-1": {"q = (0, 0, 1/2)": [140, 148, 155, 162, 191, 251, 260, 273, 294, 312, 314, 317, 319, 338, 354, 356, 365, 377, 390, 392, 394, 414, 420, 422, 429, 452, 471, 483, 497, 503, 518, 531, 537, 540, 638, 669], "q = (1/2, 1/2, 0)": [149, 180, 184, 192, 220, 246, 258, 259, 275, 304, 309, 324, 329, 331, 338, 345, 359, 378, 380, 397, 400, 409, 431, 440, 443, 456, 457, 463, 488, 495, 536, 536, 553, 564, 612, 638], "q = (1, 0, 0) ≡ (0, 1, 0)": [155, 158, 164, 193, 206, 233, 240, 253, 253, 279, 298, 314, 322, 328, 339, 343, 349, 362, 365, 368, 405, 406, 407, 434, 437, 451, 461, 502, 504, 519, 525, 528, 550, 574, 632, 659], "q = (1/2, 1/2, 1/2)": [158, 165, 182, 201, 212, 250, 260, 271, 278, 279, 282, 293, 306, 321, 325, 340, 370, 371, 381, 385, 392, 412, 422, 432, 444, 445, 462, 463, 484, 508, 562, 569, 572, 578, 584, 623], "q = (1, 0, 1/2) ≡ (0, 1, 1/2)": [159, 183, 197, 216, 233, 238, 256, 267, 280, 282, 286, 300, 306, 339, 355, 358, 367, 378, 379, 394, 404, 410, 428, 431, 448, 459, 462, 468, 472, 480, 550, 551, 568, 576, 592, 603]}, "dispersion_cm-1": {"(ζ, 0, 0)": {"ζ = 0": [0, 0, 0, 189, 211, 231, 240, 248, 281, 306, 313, 319, 324, 326, 361, 362, 367, 399, 399, 404, 410, 417, 428, 437, 445, 446, 485, 490, 504, 515, 521, 525, 544, 550, 577, 664], "ζ = 1/2*": [147, 150, 181, 209, 210, 230, 269, 270, 279, 288, 303, 311, 326, 338, 347, 354, 372, 372, 397, 399, 402, 413, 417, 418, 438, 450, 461, 468, 486, 509, 525, 536, 554, 584, 590, 651], "ζ = 1": [155, 158, 164, 193, 206, 233, 240, 253, 253, 279, 298, 314, 322, 328, 339, 343, 349, 362, 365, 368, 405, 406, 407, 434, 437, 451, 461, 502, 504, 519, 525, 528, 550, 574, 632, 659]}, "(0, ζ, 0)": {"ζ = 0": [0, 0, 0, 187, 210, 231, 240, 247, 281, 300, 306, 314, 324, 326, 361, 362, 365, 393, 399, 399, 405, 410, 437, 445, 446, 447, 488, 490, 504, 513, 522, 525, 544, 550, 577, 671], "ζ = 1/2*": [81, 102, 168, 191, 204, 236, 238, 248, 272, 291, 313, 314, 325, 331, 338, 347, 357, 358, 375, 398, 398, 418, 427, 428, 441, 461, 476, 484, 509, 512, 520, 523, 564, 567, 588, 670], "ζ = 1": [155, 158, 164, 193, 206, 233, 240, 253, 253, 279, 298, 314, 322, 328, 339, 343, 349, 362, 365, 368, 405, 406, 407, 434, 437, 451, 461, 502, 504, 519, 525, 528, 550, 574, 632, 659]}, "(0, 0, ζ)": {"ζ = 0": [0, 0, 0, 190, 210, 231, 240, 248, 281, 306, 313, 323, 324, 326, 361, 361, 362, 399, 399, 400, 410, 422, 428, 437, 445, 446, 487, 488, 504, 515, 521, 525, 544, 550, 577, 665], "ζ = 1/4*": [78, 81, 148, 186, 207, 221, 248, 251, 289, 309, 311, 312, 322, 335, 355, 356, 368, 398, 399, 403, 414, 421, 423, 431, 444, 444, 460, 477, 504, 505, 518, 529, 542, 542, 616, 667], "ζ = 1/2": [140, 148, 155, 162, 191, 251, 260, 273, 294, 312, 314, 317, 319, 338, 354, 356, 365, 377, 390, 392, 394, 414, 420, 422, 429, 452, 471, 483, 497, 503, 518, 531, 537, 540, 638, 669]}}, "density_of_states": {"bin_width_cm-1": 40, "percent_of_modes": [0, 0, 1, 3, 5, 6, 9, 10, 11, 10, 11, 11, 6, 6, 5, 3, 1]}, "mean_frequency_cm-1": 378, "mean_frequency_by_element_cm-1": {"Cu": 201, "Mg": 345, "O": 434}, "debye_temperature_of_the_mean_frequency_K": 725, "widest_gap_cm-1": 0, "zero_point_energy_meV_per_atom": 70.2, "vibrational_free_energy_meV_per_atom": {"50 K": 70, "100 K": 70, "200 K": 64, "298 K": 52, "600 K": -20, "1000 K": -172}, "vibrational_entropy_J_per_K_mol_atoms": {"50 K": 0.2, "100 K": 2.0, "200 K": 8.5, "298 K": 15.1, "600 K": 30.1, "1000 K": 42.2}, "isochoric_heat_capacity_J_per_K_mol_atoms": {"50 K": 0.8, "100 K": 5.1, "200 K": 14.1, "298 K": 18.8, "600 K": 23.2, "1000 K": 24.3}, "isochoric_specific_heat_at_298_K_J_per_g_K": 0.804, "mean_on_site_force_constant_N_per_m": {"Cu": 176, "Mg": 188, "O": 190}, "rms_displacement_along_one_axis_at_298_K_Å": {"Cu": 0.064, "Mg": 0.065, "O": 0.066}, "rms_displacement_along_one_axis_at_0_K_Å": {"Cu": 0.038, "Mg": 0.048, "O": 0.052}, "rms_displacement_by_axis_at_298_K_Å": {"Cu": {"a": 0.068, "b": 0.06, "c": 0.068}, "Mg": {"a": 0.068, "b": 0.063, "c": 0.068}, "O": {"a": 0.068, "b": 0.065, "c": 0.068}}}, "ground_state": {"method": "r²SCAN", "program": "dft", "energy_above_hull_meV_per_atom": 42, "magnetic_order": "antiferromagnetic"}, "notes_on_the_results": {"notes": ["The zone's boundary is listed only where a wave doubles the cell. The softest mode there has 71% of its kinetic energy on Cu and 19% on Mg, and moves the atoms mostly along a. Cu moves furthest.", "The spectrum has no gap wider than 6 cm⁻¹.", "The forces are those of its calculated antiferromagnetic order at 0 K.", "The remaining notes are on the crystal's structure and ground state.", "Without a U, the gap in r²SCAN of a compound with moments on an open d shell can be several times too narrow."]}, "run_times": {"this_property": ["r²SCAN single point, 99 runs (spin-polarised): from 12 s (24 atoms, 108 k-points) to 66 s (48 atoms, 54 k-points) on 16 vCPUs (AMD EPYC), summing to 62 min.", "PBEsol+U single point, 4 runs (24 atoms, spin-polarised): from 11 s (32 k-points, light settings) to 24 s (42 k-points) on 4 vCPUs (AMD EPYC), summing to 65 s.", "PBEsol+U single point (24 atoms, 180 k-points, spin-polarised): 15 s on 16 vCPUs (AMD EPYC).", "PBEsol+U search for the lowest filling of the orbitals, 2 runs (24 atoms, 12 k-points, spin-polarised, light settings): 5 to 34 s each on 4 vCPUs (AMD EPYC).", "PBEsol+U relaxation (24 atoms, 42 k-points, spin-polarised, 6 steps): 15 s on 16 vCPUs (AMD EPYC).", "PBEsol+U single point with band energies, 3 runs (24 atoms, 180 k-points, spin-polarised): from 14 s (bands at 17 k-points) to 23 s (bands at 79 k-points) on 16 vCPUs (AMD EPYC), summing to 54 s.", "PBEsol+U DFPT permittivity and Born charges with their ground state (24 atoms, 75 k-points, 144-point k-mesh for the field's response in a reduced basis, spin-polarised): 4.4 min on 16 vCPUs (AMD EPYC).", "phonopy, phonon spectrum and thermal properties from given force constants (12 atoms): 13 s on 4 vCPUs (Intel Xeon).", "phonopy, phonon density of states from given force constants (12 atoms): 6 s on 4 vCPUs (Intel Xeon).", "phonopy, phonon dispersion from given force constants (12 atoms): 2 s on 4 vCPUs (Intel Xeon).", "Together these used 18 vCPU-hours."]}}